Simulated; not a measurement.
{"formula": "CdCrO4", "space_group": "C2/m", "property": "effective masses", "method": {"name": "r²SCAN without spin–orbit coupling or phonons, as the bare bands' conductivity masses, averaged over each edge's carriers at 300 K", "program": "The DFT code and BoltzTraP2 26.3.1"}, "notes": ["A carrier's mass is the harmonic mean over directions.", "The distance to the next band is the least at one k-point, among the states within 0.1 eV of the edge.", "Coordinates of k are in the reciprocal axes of the conventional cell.", "The remaining notes are on the crystal's structure and ground state.", "A real form can lie above another if it is made at high pressure or temperature. DFT can also misrank two forms, as r²SCAN puts rutile above anatase, and hcp Co above bcc.", "In a chromate or an alkali metal's vanadate, the gap in r²SCAN can be too wide, as four were by 15 to 23% in our tests."], "caution": "Some of these results are doubtful; see the notes after them.", "values": {"electron_mass_mₑ": 3.7, "electron_masses_by_direction_mₑ": {"at 13° from [10−1]": 2.6, "along b": 3.5, "at 9° from [101]": 8.0}, "electron_density_of_states_mass_mₑ": 3.7, "effective_density_of_conduction_states_at_300_K_per_cm3": 1.8e+20, "conduction_bottom_at": "Γ", "distance_to_the_next_conduction_band_eV": 0.13, "hole_mass_mₑ": 4.5, "hole_masses_by_direction_mₑ": {"at 16° from [10−1]": 3.7, "along b": 4.1, "at 6° from [101]": 6.3}, "hole_density_of_states_mass_mₑ": 4.5, "effective_density_of_valence_states_at_300_K_per_cm3": 2.4e+20, "valence_top_at": "zone-boundary point k = (1, 0, −0.5)", "distance_to_the_next_valence_band_eV": 0.03}, "structure": {"cell": {"a": 10.423, "b": 9.696, "c": 7.078, "beta": 101.68}, "sites": [["Cd", "4g", 0, 0.1871, 0], ["Cd", "4i", 0.2115, 0, 0.3721], ["Cr", "4h", 0, 0.2547, 0.5], ["Cr", "4i", 0.2731, 0, 0.915], ["O", "4i", 0.1455, 0, 0.0373], ["O", "4i", 0.214, 0, 0.6859], ["O", "8j", 0.0448, 0.1583, 0.328], ["O", "8j", 0.1231, 0.3483, 0.5997], ["O", "8j", 0.1421, 0.3619, 0.0243]], "relaxed_in": "r²SCAN", "starting_structure": "a calculated one from the Materials Project"}, "ground_state": {"method": "r²SCAN", "program": "dft", "energy_above_hull_meV_per_atom": 15, "magnetic_order": "none"}, "notes_on_the_results": {"notes": ["The remaining notes are on the crystal's structure and ground state.", "The crystal lies 15 meV per atom above another structure of this formula, one from the Materials Project in space group Cmcm."], "on_the_method": {"known_error": "We have no test on bands as narrow as its electrons' and holes', whose masses depend strongly on the functional, and whose real carriers often hop as small polarons."}}, "run_times": {"this_property": ["r²SCAN single point with band energies, 5 runs (24 atoms, 30 k-points): from 9 s (bands at 46 k-points) to 61 s (bands at 320 k-points) on 16 vCPUs (AMD EPYC), summing to 2.9 min.", "BoltzTraP2, band interpolation and Boltzmann transport (24 atoms, 14 bands, 362 irreducible k-points): 8 s on 4 vCPUs (AMD EPYC).", "Together these used 47 vCPU-minutes."]}}